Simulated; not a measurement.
{"formula": "Ag2CrS2F", "space_group": "P-3m1", "property": "phonon spectrum", "method": {"name": "harmonic phonons by finite displacements in r²SCAN", "program": "Our DFT code for the forces and phonopy 4.13 for the interpolation, with our own scripts for the force constants and sums", "known_error": "In our tests of r²SCAN, 11 of 136 crystals with a measured structure had an imaginary mode, and in 7 crystals whose lowest mode was at 20i to 73i cm⁻¹, VASP's lay within 9 cm⁻¹ of it."}, "notes": ["The force constants are from frozen waves at 4 distinct wavevectors, on a superlattice that is at least 7 Å across.", "The LO–TO splitting is from Born charges and ε∞ found by perturbation theory in our DFT code with PBEsol+U, on the crystal as relaxed in PBEsol+U, with a U of 2.8 eV on Cr, so the longitudinal modes and the highest frequency are less sure than the rest.", "The zone's boundary is listed only where a wave doubles the cell.", "The dispersion's lines are in the reciprocal axes of the conventional cell, and run from Γ up to the wave that doubles the primitive cell. A point with * is interpolated, which is least sure for the lowest branches, and can make a real mode imaginary. At ζ = 0 the longitudinal modes have their shift for that direction. On a superlattice under 10 Å across, a low mode with * can be off by half or more, as one was in our test of HfVGe.", "A negative frequency is an imaginary one.", "The remaining notes are on the crystal's structure and ground state.", "r²SCAN can choose the wrong magnetic order, or give one to a crystal that really has none."], "caution": "Some of these results are doubtful; see the notes after them.", "structure": {"cell": {"a": 3.542, "c": 9.064}, "sites": [["Ag", "2d", "1/3", "2/3", 0.3431], ["Cr", "1a", 0, 0, 0], ["S", "2d", "1/3", "2/3", 0.8548], ["F", "1b", 0, 0, 0.5]], "relaxed_in": "r²SCAN", "starting_structure": "a calculated one, made by putting other elements into a structure from the Materials Project or the Crystallography Open Database and relaxing it with the learned potential PET-OMat"}, "values": {"has_imaginary_modes": true, "most_imaginary_frequency_cm-1": -25, "most_imaginary_at": "M", "highest_frequency_cm-1": 342, "optical_frequencies_at_gamma_cm-1": [25, 25, 60, 60, 107, 126, 143, 143, 219, 228, 228, 288, 288, 300, 340], "frequencies_at_zone_boundary_cm-1": {"M": [-25, 27, 56, 60, 76, 97, 135, 158, 169, 172, 220, 230, 230, 231, 279, 296, 305, 315], "L": [-24, 35, 59, 64, 75, 91, 149, 154, 161, 168, 221, 224, 235, 242, 277, 294, 305, 314], "A": [15, 15, 18, 18, 66, 66, 67, 71, 138, 140, 140, 229, 229, 277, 287, 287, 301, 342]}, "dispersion_cm-1": {"(ζ, 0, 0)": {"ζ = 0": [0, 0, 0, 25, 28, 60, 60, 107, 126, 143, 151, 219, 228, 228, 288, 300, 316, 340], "ζ = 1/8*": [14, 33, 36, 51, 59, 70, 83, 113, 123, 144, 162, 199, 227, 248, 287, 293, 319, 331], "ζ = 1/4*": [-4, 45, 56, 57, 69, 90, 113, 124, 147, 173, 179, 190, 228, 267, 278, 284, 308, 328], "ζ = 3/8*": [-20, 35, 59, 60, 76, 92, 133, 143, 159, 174, 210, 217, 229, 255, 277, 281, 305, 323], "ζ = 1/2": [-25, 27, 56, 60, 76, 97, 135, 158, 169, 172, 220, 230, 230, 231, 279, 296, 305, 315]}, "(ζ, ζ, 0)": {"ζ = 0": [0, 0, 0, 25, 28, 60, 60, 107, 126, 143, 151, 219, 228, 228, 288, 300, 316, 340], "ζ = 1/6*": [27, 42, 46, 67, 72, 90, 119, 135, 160, 181, 182, 188, 238, 255, 273, 295, 308, 319], "ζ = 1/4*": [22, 43, 49, 70, 71, 88, 142, 165, 188, 192, 196, 210, 236, 248, 279, 297, 299, 303], "ζ = 1/3*": [8, 50, 50, 71, 71, 85, 148, 185, 185, 193, 215, 215, 244, 244, 272, 295, 295, 297], "ζ = 1/2": [-25, 27, 56, 60, 76, 97, 135, 158, 169, 172, 220, 230, 230, 231, 279, 296, 305, 315]}, "(0, 0, ζ)": {"ζ = 0": [0, 0, 0, 25, 25, 60, 60, 107, 129, 143, 143, 228, 228, 267, 288, 288, 300, 340], "ζ = 1/8*": [5, 5, 19, 24, 24, 61, 61, 103, 131, 143, 143, 228, 228, 269, 288, 288, 301, 341], "ζ = 1/4*": [9, 9, 22, 22, 37, 63, 63, 94, 135, 142, 142, 228, 228, 272, 287, 287, 301, 341], "ζ = 3/8*": [13, 13, 20, 20, 53, 65, 65, 83, 137, 141, 141, 229, 229, 276, 287, 287, 301, 342], "ζ = 1/2": [15, 15, 18, 18, 66, 66, 67, 71, 138, 140, 140, 229, 229, 277, 287, 287, 301, 342]}}, "density_of_states": {"bin_width_cm-1": 20, "percent_of_modes": [3, 6, 9, 10, 6, 1, 4, 7, 7, 5, 6, 7, 5, 4, 8, 8, 3, 0], "percent_imaginary": 1.2}, "mean_frequency_cm-1": null, "zero_point_energy_meV_per_atom": null, "vibrational_entropy_J_per_K_mol_atoms": null, "isochoric_heat_capacity_J_per_K_mol_atoms": null}, "ground_state": {"method": "r²SCAN", "program": "our DFT code", "energy_above_hull_meV_per_atom": 202, "magnetic_order": "antiferromagnetic", "kind_of_order_is_decided_in_this_method": false}, "notes_on_the_results": {"notes": ["There are imaginary modes at 2 of the 4 wavevectors that were calculated. The lowest calculated mode is 25i cm⁻¹ at M. It has 79% of its kinetic energy on Ag and 21% on F, and moves the atoms mostly perpendicular to c. F moves furthest. So the crystal would probably distort at 0 K, unless zero-point motion prevents it. Heat can make such a structure stable, which harmonic phonons can't show.", "The optical frequencies at Γ are without the shift of the longitudinal modes, which takes none above the highest.", "The sums over the modes don't count as values, since they need every mode to be real. With every imaginary mode, which is 1.2% of all, taken as a real one of the same size, the sums over the zone give a mean frequency of 168 cm⁻¹, a zero-point energy of 31.2 meV per atom, and at 298 K an entropy of 37.6 and a heat capacity of 23.3 J/(K·mol of atoms).", "The forces are those of its calculated antiferromagnetic order at 0 K.", "The remaining notes are on the crystal's structure and ground state.", "The magnetic order is undecided, since the lowest states are too close to rank with confidence.", "The gap depends on the order: in r²SCAN and on the same k-points, another state, with a net moment of 3.0 μB per formula unit, has a gap that is 0.22 eV narrower.", "Without a U, the gap in r²SCAN of a compound with moments on an open d shell can be several times too narrow."]}, "run_times": {"this_property": ["Our DFT code, r²SCAN single point (12 atoms, 288 k-points, spin-polarised): 17 s on 4 vCPUs (AMD EPYC).", "Our DFT code, r²SCAN single point, 25 runs (spin-polarised): from 19 s (12 atoms, 288 k-points) to 57 s (24 atoms, 144 k-points) on 16 vCPUs (AMD EPYC), summing to 15 min.", "Our DFT code, PBEsol+U single point, 7 runs (12 atoms, spin-polarised): from 7 s (98 k-points) to 19 s (288 k-points) on 4 vCPUs (AMD EPYC), summing to 99 s.", "Our DFT code, PBEsol+U search for the lowest filling of the orbitals (12 atoms, 16 k-points, spin-polarised, light settings): 6 s on 4 vCPUs (AMD EPYC).", "Our DFT code, PBEsol+U relaxation, 2 runs (12 atoms, spin-polarised): 12 s (324 k-points, 2 steps) and 21 s (144 k-points, 8 steps) on 16 vCPUs (AMD EPYC).", "Our DFT code, PBEsol+U single point with band energies (12 atoms, 324 k-points, bands at 78 k-points, spin-polarised): 11 s on 16 vCPUs (AMD EPYC).", "Our DFT code, PBEsol+U single point with band energies (12 atoms, 324 k-points, bands at 15 k-points, spin-polarised): 18 s on 4 vCPUs (AMD EPYC).", "Our DFT code, PBEsol+U DFPT permittivity and Born charges with their ground state (12 atoms, 324 k-points, 441-point k-mesh for the density and further k-points of its own for the field's response, spin-polarised): 47 s on 16 vCPUs (AMD EPYC).", "phonopy, phonon spectrum and thermal properties from given force constants (6 atoms): 2 s on 4 vCPUs (Intel Xeon).", "phonopy, phonon density of states from given force constants (6 atoms): 2 s on 4 vCPUs (Intel Xeon).", "phonopy, phonon dispersion from given force constants (6 atoms): 2 s on 4 vCPUs (Intel Xeon).", "Together these used 4.6 vCPU-hours."]}}